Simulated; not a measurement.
{"formula": "Ca3Si2As4", "space_group": "P2_1/c", "property": "spin–orbit splittings at the band edges", "method": {"name": "r²SCAN with spin–orbit coupling", "program": "dft", "known_error": "In our tests on 11 semiconductors with no atom heavier than tellurium, r²SCAN's split-off energies were typically 5% under the measured ones (in Carrier and Wei, arXiv:cond-mat/0403409), while its gaps are usually too narrow, and its spin splittings have had only one test against measurement (Sakano et al., arXiv:1205.3005)."}, "notes": ["The bands, and so the gap, were made self-consistent with spin–orbit coupling, with no atom moved.", "The crystal has an inversion, which with time reversal keeps every level twofold, so no band's spins are split.", "Coordinates of k are in the reciprocal axes of the conventional cell.", "The remaining notes are on the crystal's structure and ground state.", "The gap in r²SCAN is typically 20 to 30% too narrow, by our tests."], "caution": "The crystal's structure or ground state is in some doubt; see the notes after the results.", "values": {"r²SCAN_gap_without_the_coupling_eV": 1.12, "r²SCAN_gap_with_the_coupling_eV": 1.1, "valence_top_at": "Γ", "conduction_bottom_at": "near k = (0.51, 0, −0.49)", "valence_spin_splitting_meV": 0, "valence_spin_splitting_coefficient_α_eV_Å": 0, "conduction_spin_splitting_meV": 0, "conduction_spin_splitting_coefficient_α_eV_Å": 0}, "structure": {"cell": {"a": 7.285, "b": 17.685, "c": 7.149, "beta": 111.63}, "sites": [["Ca", "4e", 0.2192, 0.1838, 0.0128], ["Ca", "4e", 0.2549, 0.0602, 0.5114], ["Ca", "4e", 0.2612, 0.5595, 0.5027], ["Si", "4e", 0.2121, 0.6296, 0.0298], ["Si", "4e", 0.3153, 0.7402, 0.9203], ["As", "4e", 0.0082, 0.5616, 0.7522], ["As", "4e", 0.0385, 0.687, 0.2227], ["As", "4e", 0.4967, 0.1972, 0.7716], ["As", "4e", 0.4977, 0.5678, 0.2417]], "relaxed_in": "r²SCAN", "starting_structure": "a measured one from the Crystallography Open Database"}, "ground_state": {"method": "r²SCAN", "program": "dft", "energy_above_hull_meV_per_atom": 0, "magnetic_order": "none"}, "notes_on_the_results": {"notes": ["Without the coupling, neither edge is a threefold level that lies clear of the other bands, so no split-off energy is given.", "The remaining notes are on the crystal's structure and ground state.", "Learned potentials relaxed some other structures of this formula and put them higher, and DFT didn't calculate them, so one may still be lower."]}, "run_times": {"this_property": ["r²SCAN+SOC single point with band energies (36 atoms, 12 k-points, with a search for the band edges): 96 min on 16 vCPUs (AMD EPYC)."]}}